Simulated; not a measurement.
{"formula": "FeGe(OH)6", "space_group": "P-1", "property": "the thermal expansion, the Grüneisen parameter, and the volume and bulk modulus when warm", "method": {"name": "quasi-harmonic phonons, starting from the crystal as relaxed in r²SCAN", "program": "The DFT code; the learned potential PET-OMat", "settings": {"functional": "r2SCAN", "axes": false}, "run_in": "r²SCAN", "by_quantity": ["bulk modulus: r²SCAN, Reuss's bound at 300 K", "Grüneisen parameter: r²SCAN, quasi-harmonic to first order, at 300 K", "heat capacity: r²SCAN, quasi-harmonic to first order, at constant pressure, with the electrons' part, if any, at 300 K", "linear thermal expansion: r²SCAN, quasi-harmonic to first order, at 300 K; a mean over directions", "mean linear thermal expansion: r²SCAN, quasi-harmonic to first order; a mean over directions"], "in_general": "Phonons at a few wavevectors are calculated with the crystal pulled and pushed, after relaxing it in the chosen functional. Grüneisen's relation gives the expansion, at the volume of 0 K. Further anharmonicity and magnetic disorder are left out. For 50 simple crystals at 300 K, PBEsol and r²SCAN were typically 5–10% off measurement, and one time in ten a quarter off (Adachi, 2009; Corruccini and Gniewek, 1961; others). The DFT code gives the forces and stresses. Our own scripts take the compliance and the phonons by finite differences, and sum over the modes. Learned potentials, on structures that they relaxed, usually guide the choice of wavevectors and swelling.", "caveats": ["Learned potentials only chose its wavevectors and screened its stability.", "Here the full approximation takes each frequency as a straight line in the strain. In our test on seven cubic crystals, a fifth to a third of its rise over the first-order value came from that simplification.", "This first-order formula was chosen here over the full quasi-harmonic one because it matched measured expansions better, and this crystal may have been among those compared.", "The real crystal is in P4₂/n, with its H disordered. This is an ordered model of it."]}, "caution": "Some of these results are doubtful; see the notes after them.", "structure": {"cell": {"a": 7.435, "b": 7.523, "c": 7.543, "alpha": 90.16, "beta": 90.34, "gamma": 90.14}, "sites": [["Fe", "1a", 0, 0, 0], ["Fe", "1e", 0.5, 0.5, 0], ["Fe", "1f", 0.5, 0, 0.5], ["Fe", "1g", 0, 0.5, 0.5], ["Ge", "1b", 0, 0, 0.5], ["Ge", "1c", 0, 0.5, 0], ["Ge", "1d", 0.5, 0, 0], ["Ge", "1h", 0.5, 0.5, 0.5], ["O", "2i", 0.0566, 0.4268, 0.7677], ["O", "2i", 0.072, 0.0725, 0.7307], ["O", "2i", 0.0821, 0.7341, 0.939], ["O", "2i", 0.0853, 0.7666, 0.5516], ["O", "2i", 0.233, 0.0642, 0.4196], ["O", "2i", 0.2359, 0.4363, 0.0754], ["O", "2i", 0.2646, 0.0806, 0.0587], ["O", "2i", 0.267, 0.4226, 0.4302], ["O", "2i", 0.4142, 0.5538, 0.7324], ["O", "2i", 0.4193, 0.9428, 0.7654], ["O", "2i", 0.4306, 0.7688, 0.071], ["O", "2i", 0.4382, 0.7329, 0.4303], ["H", "2i", 0.0638, 0.2954, 0.7596], ["H", "2i", 0.0929, 0.7382, 0.8097], ["H", "2i", 0.1982, 0.0348, 0.7414], ["H", "2i", 0.21, 0.7615, 0.5097], ["H", "2i", 0.2384, 0.058, 0.2893], ["H", "2i", 0.24, 0.4401, 0.2066], ["H", "2i", 0.2606, 0.2123, 0.0564], ["H", "2i", 0.2624, 0.2921, 0.4376], ["H", "2i", 0.29, 0.5108, 0.7355], ["H", "2i", 0.3026, 0.7584, 0.0373], ["H", "2i", 0.4069, 0.8133, 0.7607], ["H", "2i", 0.435, 0.7373, 0.3002]], "relaxed_in": "r²SCAN", "starting_structure": "one from the Crystallography Open Database (Ross et al., American Mineralogist, 1988), to which we added H by geometry"}, "values": {"mean_linear_thermal_expansion_at_300_K_by_r²SCAN_in_10⁻⁶/K": 13.5, "mean_linear_thermal_expansion_from_300_to_1000_K_by_r²SCAN_in_10⁻⁶/K": 17.8, "mean_Grüneisen_parameter_at_300_K_by_r²SCAN": 1.17, "thermal_pressure_coefficient_at_300_K_by_r²SCAN_in_MPa/K": 3.27, "Reuss_bulk_modulus_at_300_K_by_r²SCAN_in_GPa": "78.2 (and 84.5 at 0 K without vibrations)", "heat_capacity_at_constant_pressure_at_300_K_by_r²SCAN_in_J/(K·mol_of_atoms)": 13.0, "volume_at_300_K_with_vibrations_by_r²SCAN_in_Å³_per_atom": "7.65 (and 7.53 without them)", "mean_linear_thermal_expansion_at_300_K_in_the_full_quasi-harmonic_approximation_by_r²SCAN_in_10⁻⁶/K": 14.3, "share_of_the_positive_part_of_the_expansion_at_300_K_that_modes_with_a_negative_Grüneisen_parameter_cancel_by_r²SCAN_in_%": 0}, "notes_on_the_results": {"notes": ["Thermal expansion, quasi-harmonic to first order, in the DFT code with r²SCAN. The phonons are frozen waves at one special wavevector, in a supercell of 112 atoms, with the crystal pulled and pushed by up to 0.8%. The wavevectors were chosen by the learned potential PET-OMat, which gives 15.5 × 10⁻⁶/K for the mean coefficient, on a structure that the potential relaxed and DFT didn't. In our tests on smaller cells such a set typically missed a denser one's mean coefficient by 1%, and one time in ten by 4%.", "At 300 K the mean linear coefficient is 13.5 × 10⁻⁶/K. The mean coefficient is 4.7 at 100 K, 10.0 at 200 K, 15.7 at 400 K, 17.1 at 500 K, 18.7 at 700 K and 19.5 at 1000 K, and averages 17.8 from 300 to 1000 K. By 1300 K its mean length has changed by over 1.7%, beyond which this first-order theory isn't trusted. At face value, and if the crystal stays solid, it gives 19.6 at 1300 K. The modes and the stiffness are kept as at 0 K, so a real crystal's coefficient usually rises further when hot.", "At 300 K the coefficient is the mean Grüneisen parameter, 1.17, times the heat capacity, 2.80 J/(K cm³), over three times the bulk modulus, 80.8 GPa by Reuss's bound, all at the volume that zero-point motion gives at 0 K. The first two multiply to the thermal pressure coefficient, by which the pressure rises at fixed volume: 3.27 MPa/K. The full quasi-harmonic approximation, which lets the crystal soften as it swells, gives 14.3 × 10⁻⁶/K, and in insulators tends to overshoot. Here the full approximation takes each frequency as a straight line in the strain. In our test on seven cubic crystals, a fifth to a third of its rise over the first-order value came from that simplification.", "The lowest third of the modes, at 230 cm⁻¹ on average and with 61% of their kinetic energy on O, have a Grüneisen parameter of 1.20, and add 8.0 × 10⁻⁶/K to the mean coefficient. For the middle third (567 cm⁻¹ on average, 31% on H, which may mix unlike modes) those are 1.16 and 4.9, and for the highest (2092 cm⁻¹, 94% on H) 0.86 and 0.5. In our test, a finer set of wavevectors typically moved such a parameter by under 0.1, but by up to 0.4, and a frequency by up to 6%. Modes with a negative Grüneisen parameter cancel under 1% of what the rest adds.", "Zero-point motion changes the static crystal's volume by +0.88%, and warming to 300 K by a further +0.64%, which makes 7.65 Å³ per atom. That takes the bulk modulus from the static crystal's 84.5 GPa to 78.2. The heat capacity at 300 K is 12.8 J/(K·mol of atoms) at constant volume, and 13.0 at constant pressure.", "The calculated modes' frequencies follow, in cm⁻¹ at the volume of 0 K, with each one's Grüneisen parameter under an even pressure in brackets. At q = (1/2, 0, 1/2): 90 (1.76), 95 (0.47), 99 (0.91), 101 (0.83), 110 (1.82), 116 (1.91), 124 (1.64), 129 (1.42), 140 (1.16), 146 (1.51), 150 (1.20), 154 (1.15), 158 (1.42), 160 (1.31), 162 (1.77), 164 (1.71), 168 (1.63), 169 (1.15), 175 (1.05), 175 (1.01), 186 (1.22), 192 (1.49), 196 (1.29), 196 (0.90), 199 (1.51), 203 (1.43), 209 (1.93), 212 (1.21), 215 (1.25), 231 (0.98), 238 (1.14), 246 (0.86), 259 (0.82), 261 (0.88), 269 (0.99), 270 (1.10), 274 (1.04), 275 (1.13), 279 (1.01), 292 (1.05), 293 (1.11), 302 (1.17), 307 (0.94), 310 (1.11), 314 (1.26), 316 (0.97), 329 (1.29), 331 (1.18), 337 (0.80), 344 (0.75), 355 (0.81), 360 (0.92), 364 (0.80), 377 (1.09), 379 (0.98), 382 (1.17), 384 (1.14), 388 (0.92), 403 (0.86), 403 (1.11), 409 (1.11), 412 (1.23), 413 (1.03), 415 (1.12), 419 (1.27), 422 (1.10), 422 (0.99), 427 (1.23), 436 (1.27), 436 (1.24), 444 (1.31), 448 (1.27), 449 (1.33), 452 (1.20), 457 (1.20), 459 (1.12), 466 (1.22), 474 (1.17), 475 (1.31), 490 (1.26), 509 (0.92), 511 (1.13), 516 (1.16), 524 (1.12), 531 (1.14), 533 (1.16), 551 (0.96), 563 (1.12), 572 (0.95), 575 (1.03), 582 (0.87), 583 (0.94), 592 (0.90), 592 (0.89), 597 (0.88), 608 (0.97), 679 (1.39), 697 (1.34), 704 (1.34), 708 (1.34), 719 (1.34), 724 (1.38), 734 (1.32), 735 (1.34), 771 (1.55), 785 (1.50), 818 (1.28), 820 (1.31), 865 (1.66), 867 (1.60), 874 (1.58), 880 (1.51), 909 (1.37), 913 (1.41), 940 (1.37), 944 (1.38), 2 × 991 (1.26), 1073 (1.27), 1078 (1.21), 1130 (0.53), 1139 (0.51), 1143 (0.51), 1145 (0.56), 1153 (0.51), 1155 (0.53), 1161 (0.54), 1164 (0.55), 1169 (0.64), 1176 (0.69), 1179 (0.53), 1186 (0.51), 1188 (0.61), 1188 (0.52), 1197 (0.60), 1206 (0.57), 1210 (0.64), 1215 (0.58), 1221 (0.58), 1222 (0.56), 1223 (0.56), 1226 (0.57), 1235 (0.59), 1236 (0.58), 3181 (−1.03), 3183 (−1.03), 2 × 3205 (−0.97), 3273 (−0.81), 3274 (−0.80), 3322 (−0.71), 3327 (−0.68), 3334 (−0.69), 3347 (−0.64), 3376 (−0.58), 3382 (−0.59), 3385 (−0.53), 3388 (−0.57), 3393 (−0.52), 3405 (−0.54), 3438 (−0.47), 3443 (−0.46), 3479 (−0.39), 3479 (−0.38), 3497 (−0.36), 3501 (−0.35), 3509 (−0.33), 3514 (−0.32). Here q is in the reciprocal axes of the conventional cell.", "In DFT the crystal is stable at the wavevectors that were calculated, near the volume that zero-point motion gives it, and hasn't been tested elsewhere. It is stable throughout the zone in the learned potential PET-OMat, on a structure that the potential relaxed and DFT didn't. Left out are defects, melting and other changes of phase, and any anharmonicity beyond the modes' shift with strain. The spins keep their order at 0 K, so what its loss does to the volume, which makes Invar and other magnets shrink, is left out too."], "on_the_method": {"caveats": ["The wavevectors were chosen by the learned potential PET-OMat, which gives 15.5 × 10⁻⁶/K for the mean coefficient, on a structure that the potential relaxed and DFT didn't. In our tests on smaller cells such a set typically missed a denser one's mean coefficient by 1%, and one time in ten by 4%.", "For the middle third (567 cm⁻¹ on average, 31% on H, which may mix unlike modes) those are 1.16 and 4.9, and for the highest (2092 cm⁻¹, 94% on H) 0.86 and 0.5. In our test, a finer set of wavevectors typically moved such a parameter by under 0.1, but by up to 0.4, and a frequency by up to 6%."]}}, "run_times": {"this_calculation": ["The learned potential PET-OMat, relaxation, and quasi-harmonic phonons in supercells (56-atom unit cell): 7.2 min on 16 vCPUs (AMD EPYC).", "r²SCAN single point, 328 runs (spin-polarised): from 36 s (56 atoms, 48 k-points) to 22 min (112 atoms, 36 k-points) on 16 vCPUs, summing to 25 h.", "Together these used 404 vCPU-hours."]}}